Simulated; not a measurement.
{"material": "amorphous SiO₂/largely crystalline HfO₂ with an oxide layer of 50% Ca and 50% Mg, at 10.9×10¹⁴ cations/cm²", "family": "thinner and thicker dipole layers between amorphous silica and largely crystalline hafnia", "design": {"dopant": "Ca", "codopant": "Mg", "share": 50, "cations": 12}, "added_cations_1e14_per_cm2": {"Ca": 5.44, "Mg": 5.44}, "method": "Learned potentials made this structure. NEP89 quenched the two films, and PET-MAD relaxed them, and then, with every mass set to 25 u, melted the middle of the stack at 5000 K, held it at 3200 K for 4.5 ps, cooled it to 1400 K in 9 ps and then to 100 K, and relaxed it. r²SCAN at 500 eV (PAW, Γ point, dipole correction) then relaxed it for up to 12 steps, towards 0.12 eV/Å. Atoms tagged 0 stayed where the potentials put them, and those tagged 2 moved as one body. The undoped stacks' and crystalline oxides' values were calculated beforehand in the DFT code, with the same PAW files. A threshold shift is the vacuum step of a blank, which is the same stack with a layer of HfO₂, less this stack's. The blank's layer has as many cations as this one. What HSE06 adds to the blank is taken from a blank with eight. No cell was tested for whether bonds still join the silica to the hafnia.", "check_against_measurements": "At this dose the method failed its check. With La, Al and Y, mean shifts from the blank were 0.37 V off, where predicting no shift gives 0.29, though the three came out in the measured order. From the stack with no layer, which wasn't the check's zero, they were 0.20 V off. The measured values were interpolated or scaled from other doses, and the other elements and quantities are unchecked at this one. No measured shift was compared for Ca. Measured with Mg alone, in other stacks: −0.2 V (Ritzenthaler et al., ICICDT 2015) and −0.5 V (Sato et al., VLSI Symposium 2008), both at unknown doses.", "limits": "There is no silicon channel, gate metal or fixed charge, and the layer was put at the interface by hand. The potentials have no explicit long-range electrostatics. PET-MAD's energies favour large dipoles more than r²SCAN's do, so it probably exaggerates differences between layers. The slab's free faces can set its gap. The melt's height is fixed by an assumed volume for each oxide, which the added thickness mostly repeats.", "note": "This is one small glass. Its step scatters from glass to glass by 0.6 to 1.2 V, depending on the layer, so only the mean of many is a prediction. A state's shares are as the DFT code divides it among the atoms, and another division would give other shares.", "zero_of_the_shifts": "The blank only adds HfO₂ to HfO₂, which should shift nothing, yet its vacuum step lies 0.41 ± 0.05 V from that of the stack with no layer, for an unknown cause. So the zero of these shifts is unsure by about that much, and those from the blank were mostly more negative than the measured ones.", "threshold_shift_of_all_cells_V": {"mean": -1.0, "standard_error": 0.08, "cells": 127, "mean_from_the_stack_with_no_layer": -0.579}, "r2SCAN": {"vacuum_step_hafnia_less_silica_eV": -0.685, "slab_gap_eV": 3.357, "highest_filled_state_shares": {"O": 0.93, "Si": 0.01, "Hf": 0.0, "Mg": 0.02, "Ca": 0.04}, "lowest_empty_state_shares": {"O": 0.57, "Si": 0.1, "Hf": 0.03, "Mg": 0.1, "Ca": 0.18}, "threshold_shift_V": -1.174, "largest_force_left_eV_per_angstrom": 0.029, "dopants": {"Ca": {"effective_coordination_number": 4.24, "oxygen_bond_angstrom": 2.285, "share_of_its_oxygens_on_Si": 0.64, "share_of_its_oxygens_on_Hf": 0.5}, "Mg": {"effective_coordination_number": 4.23, "oxygen_bond_angstrom": 2.005, "share_of_its_oxygens_on_Si": 0.46, "share_of_its_oxygens_on_Hf": 0.62}}, "Si_O_Si_bridges": 38, "oxygens_on_one_Si": 19, "O_O_bonds": 0}, "structure_from_the_learned_potentials": {"cell_angstrom": [10.5, 10.5, 29.0], "elements": "O Si O O O O Si O O O Si O O Si O O Si Si Si O O Si O O O Si Si O Si O O O Si O O Si Si O O Si O Si O Si O O O O Si Si O O Si O O Si O O Si O O O O O O O Si O O O Si O O O Hf O O O O O Hf O O Hf O O Hf O O O Hf O O O Hf O O O Hf O Hf O O O O O O O O O O O Hf O O Hf Hf Hf O O Hf O O Hf Hf Hf Hf Hf Hf Hf O O O Hf Hf Hf O O O O O O Hf O O O O Mg O O O O Ca Mg O O Ca O O Mg O Mg Ca Ca Ca Mg Ca Mg", "tags": "010010001011001101110100101100110100100110001000000100100001011101101111112212221112112212212112212111222112122222112122222121222111111121111212111111111111111111111111", "positions_angstrom": [[7.891, 5.193, 6.253], [9.269, 1.904, 10.514], [6.822, 0.282, 7.983], [1.609, 0.13, 7.934], [2.142, 1.18, 10.047], [0.536, 1.276, 5.812], [8.693, 3.921, 6.918], [8.406, 7.182, 7.955], [8.386, 3.452, 18.029], [0.491, 7.145, 7.847], [8.925, 4.739, 10.008], [7.82, 1.791, 9.792], [2.058, 3.404, 5.304], [9.74, 7.282, 8.893], [9.887, 6.035, 9.987], [6.919, 9.02, 10.028], [4.563, 2.6, 8.192], [1.895, 4.43, 13.989], [10.324, 2.889, 15.201], [7.447, 5.172, 10.518], [5.439, 8.671, 7.687], [9.094, 7.516, 13.251], [3.94, 5.146, 5.165], [1.858, 6.798, 5.574], [0.47, 3.536, 13.803], [4.308, 0.776, 5.863], [6.954, 5.826, 11.915], [8.591, 6.024, 18.12], [6.03, 9.64, 8.837], [7.02, 7.79, 5.78], [6.162, 10.013, 12.463], [2.748, 4.332, 12.575], [7.302, 1.797, 8.249], [9.821, 8.639, 9.687], [4.41, 7.724, 5.419], [0.564, 7.515, 6.251], [6.81, 8.818, 11.648], [9.622, 7.086, 5.623], [4.414, 2.258, 5.115], [3.738, 0.94, 10.416], [0.037, 7.934, 12.659], [1.221, 1.483, 8.736], [6.127, 2.892, 8.29], [3.434, 6.524, 5.901], [5.738, 4.918, 12.483], [3.928, 3.719, 7.238], [5.436, 10.142, 5.506], [4.317, 1.161, 7.455], [8.194, 6.815, 6.374], [3.628, 3.622, 5.649], [8.135, 2.38, 6.965], [9.393, 0.873, 11.74], [0.884, 2.815, 6.233], [3.536, 6.479, 7.511], [10.229, 1.543, 9.265], [1.424, 10.497, 6.312], [8.848, 4.271, 8.478], [2.868, 0.084, 5.575], [5.616, 8.594, 6.07], [9.477, 3.486, 10.906], [0.703, 9.109, 5.993], [6.22, 7.304, 11.824], [8.718, 2.557, 15.143], [4.725, 10.332, 9.695], [10.112, 3.799, 6.144], [4.21, 2.454, 9.818], [3.397, 6.354, 9.096], [1.507, 2.741, 7.749], [2.54, 7.308, 9.948], [8.285, 8.74, 12.383], [5.27, 5.566, 16.518], [4.196, 5.186, 9.741], [3.696, 5.372, 16.498], [5.207, 9.048, 19.513], [10.149, 0.596, 22.356], [8.402, 9.979, 22.069], [9.994, 0.666, 20.206], [6.65, 9.657, 23.881], [8.4, 7.256, 21.877], [8.397, 2.006, 21.87], [10.178, 4.502, 18.36], [3.094, 1.676, 17.194], [3.714, 0.899, 12.009], [4.898, 8.51, 23.458], [10.156, 5.876, 20.22], [0.2, 1.476, 17.772], [1.398, 8.512, 23.462], [1.398, 4.733, 22.072], [3.063, 0.083, 15.126], [4.898, 9.98, 22.066], [8.398, 3.257, 23.456], [4.247, 3.742, 18.66], [8.399, 4.731, 22.069], [10.055, 3.188, 19.954], [8.629, 7.201, 19.729], [3.15, 1.965, 23.825], [3.153, 7.216, 23.834], [8.099, 8.772, 18.47], [6.649, 5.845, 22.36], [3.258, 1.113, 20.18], [1.58, 0.415, 16.548], [6.198, 1.509, 15.154], [4.896, 4.732, 22.07], [6.645, 7.217, 23.829], [6.648, 1.965, 23.823], [0.23, 3.907, 16.408], [3.011, 8.004, 18.889], [4.895, 7.257, 21.874], [3.165, 5.969, 20.289], [4.896, 2.006, 21.869], [10.145, 1.964, 23.828], [1.398, 9.981, 22.069], [3.148, 0.596, 22.354], [1.395, 7.259, 21.879], [6.715, 3.41, 19.964], [8.345, 2.173, 19.724], [8.4, 8.509, 23.46], [1.459, 6.999, 19.611], [3.147, 9.658, 23.882], [1.395, 2.008, 21.872], [4.897, 3.257, 23.455], [10.15, 9.656, 23.885], [10.146, 7.214, 23.838], [7.216, 2.433, 16.587], [10.148, 5.847, 22.363], [1.22, 1.806, 19.583], [1.397, 3.259, 23.458], [6.65, 0.594, 22.354], [3.147, 5.847, 22.362], [6.54, 10.111, 18.44], [10.377, 8.371, 19.587], [1.604, 10.36, 18.69], [6.664, 0.802, 20.232], [2.854, 3.678, 17.192], [4.76, 7.094, 19.653], [5.039, 2.336, 19.723], [6.648, 4.405, 23.883], [6.712, 6.314, 20.195], [5.805, 6.398, 15.247], [5.701, 1.495, 17.9], [1.596, 3.622, 18.733], [10.148, 4.404, 23.885], [9.96, 10.026, 18.414], [3.146, 4.405, 23.885], [0.943, 6.126, 17.913], [8.215, 0.843, 18.001], [0.276, 9.332, 16.689], [4.737, 6.247, 13.636], [8.321, 6.127, 12.774], [6.203, 4.199, 16.697], [8.982, 7.624, 14.844], [5.664, 6.414, 17.883], [7.606, 1.03, 13.477], [9.894, 9.409, 11.37], [5.866, 9.564, 16.682], [2.704, 3.452, 15.036], [7.306, 7.701, 16.375], [3.596, 7.61, 13.089], [1.523, 5.928, 14.316], [4.699, 0.71, 16.205], [0.581, 1.428, 15.126], [4.272, 4.122, 11.311], [2.276, 1.717, 13.569], [4.194, 9.58, 13.423], [0.563, 7.147, 15.881], [6.941, 4.887, 18.627], [1.88, 6.794, 12.083], [3.34, 9.838, 19.301]]}, "structure_after_r2SCAN": {"cell_angstrom": [10.5, 10.5, 29.0], "elements": "O Si O O O O Si O O O Si O O Si O O Si Si Si O O Si O O O Si Si O Si O O O Si O O Si Si O O Si O Si O Si O O O O Si Si O O Si O O Si O O Si O O O O O O O Si O O O Si O O O Hf O O O O O Hf O O Hf O O Hf O O O Hf O O O Hf O O O Hf O Hf O O O O O O O O O O O Hf O O Hf Hf Hf O O Hf O O Hf Hf Hf Hf Hf Hf Hf O O O Hf Hf Hf O O O O O O Hf O O O O Mg O O O O Ca Mg O O Ca O O Mg O Mg Ca Ca Ca Mg Ca Mg", "tags": "010010001011001101110100101100110100100110001000000100100001011101101111112212221112112212212112212111222112122222112122222121222111111121111212111111111111111111111111", "positions_angstrom": [[7.891, 5.193, 6.253], [9.281, 1.905, 10.488], [6.822, 0.282, 7.983], [1.609, 0.13, 7.934], [2.136, 1.182, 10.054], [0.536, 1.276, 5.812], [8.693, 3.921, 6.918], [8.406, 7.182, 7.955], [8.456, 3.362, 17.777], [0.491, 7.145, 7.847], [8.891, 4.732, 10.01], [7.815, 1.796, 9.795], [2.058, 3.404, 5.304], [9.74, 7.282, 8.893], [9.845, 6.04, 9.993], [6.954, 8.993, 9.969], [4.563, 2.6, 8.192], [1.804, 4.27, 13.744], [10.296, 2.741, 14.911], [7.393, 5.085, 10.509], [5.439, 8.671, 7.687], [9.126, 7.434, 13.125], [3.94, 5.146, 5.165], [1.858, 6.798, 5.574], [0.421, 3.36, 13.497], [4.308, 0.776, 5.863], [6.887, 5.769, 11.903], [8.689, 5.957, 17.815], [6.03, 9.64, 8.837], [7.02, 7.79, 5.78], [6.16, 9.916, 12.374], [2.702, 4.23, 12.369], [7.302, 1.797, 8.249], [9.824, 8.66, 9.642], [4.41, 7.724, 5.419], [0.564, 7.515, 6.251], [6.828, 8.73, 11.571], [9.622, 7.086, 5.623], [4.414, 2.258, 5.115], [3.741, 0.897, 10.376], [0.064, 7.869, 12.526], [1.221, 1.483, 8.736], [6.127, 2.892, 8.29], [3.434, 6.524, 5.901], [5.682, 4.852, 12.474], [3.928, 3.719, 7.238], [5.436, 10.142, 5.506], [4.317, 1.161, 7.455], [8.194, 6.815, 6.374], [3.628, 3.622, 5.649], [8.135, 2.38, 6.965], [9.426, 0.846, 11.686], [0.884, 2.815, 6.233], [3.536, 6.479, 7.511], [10.219, 1.55, 9.225], [1.424, 10.497, 6.312], [8.848, 4.271, 8.478], [2.868, 0.084, 5.575], [5.616, 8.594, 6.07], [9.484, 3.48, 10.883], [0.703, 9.109, 5.993], [6.205, 7.245, 11.698], [8.706, 2.386, 14.837], [4.72, 10.302, 9.653], [10.112, 3.799, 6.144], [4.216, 2.422, 9.81], [3.44, 6.39, 9.091], [1.507, 2.741, 7.749], [2.63, 7.404, 9.919], [8.299, 8.668, 12.305], [5.483, 5.487, 16.197], [4.178, 5.176, 9.712], [3.946, 5.189, 15.86], [5.297, 8.969, 19.212], [10.275, 0.508, 22.05], [8.528, 9.892, 21.763], [10.107, 0.588, 19.91], [6.776, 9.57, 23.575], [8.526, 7.168, 21.571], [8.523, 1.919, 21.564], [10.267, 4.405, 18.028], [3.183, 1.622, 16.924], [3.758, 0.765, 11.952], [5.024, 8.423, 23.152], [10.277, 5.783, 19.906], [0.282, 1.41, 17.502], [1.524, 8.424, 23.156], [1.524, 4.646, 21.766], [3.094, -0.012, 14.891], [5.024, 9.893, 21.761], [8.524, 3.17, 23.15], [4.416, 3.717, 18.318], [8.525, 4.644, 21.764], [10.184, 3.11, 19.642], [8.752, 7.107, 19.435], [3.276, 1.877, 23.519], [3.279, 7.128, 23.528], [8.186, 8.704, 18.235], [6.775, 5.757, 22.055], [3.386, 1.048, 19.864], [1.633, 0.342, 16.289], [6.176, 1.513, 14.912], [5.022, 4.645, 21.764], [6.771, 7.129, 23.523], [6.774, 1.878, 23.518], [0.125, 3.814, 16.077], [3.108, 7.924, 18.578], [5.021, 7.17, 21.568], [3.284, 5.883, 19.978], [5.022, 1.919, 21.564], [10.271, 1.876, 23.522], [1.524, 9.894, 21.763], [3.274, 0.508, 22.049], [1.521, 7.172, 21.573], [6.823, 3.332, 19.713], [8.466, 2.094, 19.443], [8.526, 8.422, 23.154], [1.576, 6.892, 19.301], [3.273, 9.57, 23.576], [1.521, 1.921, 21.566], [5.023, 3.17, 23.15], [10.276, 9.569, 23.579], [10.272, 7.127, 23.532], [7.288, 2.331, 16.332], [10.274, 5.76, 22.058], [1.338, 1.742, 19.276], [1.523, 3.172, 23.152], [6.776, 0.506, 22.048], [3.273, 5.76, 22.056], [6.627, 10.042, 18.162], [10.498, 8.267, 19.268], [1.7, 10.293, 18.398], [6.771, 0.729, 19.931], [3.02, 3.601, 16.886], [4.872, 7.017, 19.373], [5.155, 2.28, 19.439], [6.774, 4.318, 23.577], [6.825, 6.227, 19.89], [6.023, 6.391, 14.983], [5.78, 1.421, 17.639], [1.707, 3.541, 18.368], [10.274, 4.317, 23.58], [10.041, 9.94, 18.149], [3.272, 4.318, 23.579], [1.094, 6.007, 17.59], [8.305, 0.758, 17.696], [0.346, 9.267, 16.423], [4.5, 5.958, 13.782], [8.303, 6.07, 12.689], [6.398, 4.146, 16.408], [9.089, 7.55, 14.711], [5.706, 6.312, 17.597], [7.538, 0.992, 13.263], [9.912, 9.394, 11.334], [5.956, 9.515, 16.398], [2.612, 3.303, 14.794], [7.434, 7.644, 16.169], [3.536, 7.404, 13.09], [1.428, 5.759, 14.094], [4.749, 0.642, 15.94], [0.567, 1.292, 14.876], [4.292, 4.076, 11.245], [2.22, 1.564, 13.318], [4.228, 9.355, 13.324], [0.659, 7.114, 15.632], [7.039, 4.798, 18.36], [1.879, 6.682, 11.953], [3.44, 9.76, 18.992]]}, "run_times": ["melt and quench of 2 cells with the learned potential PET-MAD, 64 runs (168 atoms): 3,122 to 6,261 s each on 4 vCPUs (AMD EPYC, Intel Xeon).", "r²SCAN relaxation, 127 runs (168 atoms): 114 to 1,164 s each on 16 vCPUs (AMD EPYC, Intel Xeon).", "HSE06 single point, 4 runs (168 atoms): 612 to 856 s each on 16 vCPUs (AMD EPYC, Intel Xeon)."]}